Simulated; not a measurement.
{"formula": "K3Sr2PtO6", "space_group": "C2/m", "property": "magnetic ground state among collinear orders", "method": {"name": "r²SCAN", "program": "dft", "known_error": "On insulators without a U in our tests, it told rightly whether a magnet has a net moment or is an antiferromagnet in 124 of 135, missed measured ordered moments by 0.4 μB on average, and gave an order to 9 of 22 that really have none. Its competing phases and elements may have used any of our builds. Put on one zero, their energies agreed within 0.13 meV per atom in nine of ten, but about one magnetic run in fifty ended in another state."}, "notes": ["The moments are spins alone, and a site's is that within a sphere whose radius is about 0.4 of its atom's shortest bond.", "A label such as O2 counts that element's sites, in the structure's order.", "The values with spin–orbit coupling rest on a further run, with no atom moved and the spins started along c. All the others leave it out.", "The magnetic orders were compared without spin–orbit coupling, which is strong on Pt, and can change which is lowest."], "caution": "Some of these results are doubtful; see the notes after them.", "structure": {"cell": {"a": 6.082, "b": 10.465, "c": 6.455, "beta": 109.03}, "sites": [["K", "2a", 0, 0, 0], ["K", "4g", 0, 0.3373, 0], ["Sr", "4h", 0, 0.1664, 0.5], ["Pt", "2d", 0, 0.5, 0.5], ["O", "4i", 0.2811, 0, 0.6915], ["O", "8j", 0.2014, 0.362, 0.6905]], "relaxed_in": "r²SCAN", "starting_structure": "a calculated one from the Alexandria database"}, "values": {"magnetic_order": "antiferromagnetic", "kind_of_order_is_decided_in_this_method": true, "net_moment_μB_per_formula_unit": 0.0, "site_moments_μB": {"Pt": [0.35, -0.35], "O2": [0.11, -0.11]}, "with_spin_orbit": {"sizes_of_spin_moments_μB": {"Pt": 0.13}}, "without_it_on_the_same_k_points": {"sizes_of_spin_moments_μB": {"Pt": 0.35}}, "list_of_orders": [{"order": "parallel spins", "energy_meV_per_magnetic_atom": 0}, {"order": "spins opposed in 1/3 of the Pt–Pt pairs at 6.06 Å, none at 6.43 Å and none at 7.30 Å", "energy_meV_per_magnetic_atom": 9.8}, {"order": "the ground state's order (spins opposed in none of the Pt–Pt pairs at 6.06 Å, all at 6.43 Å and all at 7.30 Å)", "energy_meV_per_magnetic_atom": 14.3}, {"order": "spins opposed in 2/3 of the Pt–Pt pairs at 6.06 Å, all at 6.43 Å and none at 7.30 Å", "energy_meV_per_magnetic_atom": 17.0}]}, "ground_state": {"method": "r²SCAN", "program": "dft", "energy_above_hull_meV_per_atom": 29}, "notes_on_the_results": {"notes": ["By their coarse meshes of k-points, the list's energies can be several meV off.", "Spins are parallel out to 6.08 Å, and opposed in all of the Pt–Pt pairs at 6.46 Å and in all at 7.28 Å. The spins form alternating (001) layers, 6.1 Å apart.", "This is the lowest state found from eight collinear starts. The list's distances and energies, per Pt, are from rougher runs with fewer k-points, on the structure relaxed from parallel spins. With the two compared states relaxed and with the full k-points, this state lies 3.3 meV per Pt below parallel spins. The list leaves out further states, from +18.5 up.", "Without a U, the gap in r²SCAN of a compound with moments on an open d shell can be several times too narrow."]}}